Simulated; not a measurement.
{"material": "amorphous Si₀.₆Sr₀.₄O₁.₆ on GaN", "family": "amorphous insulators on GaN and silicon carbide", "design": {"channel": "GaN", "host": "Si", "guest": "Sr", "share": 0.4, "nitrogen": 0}, "what": "one cell of amorphous Si₀.₆Sr₀.₄O₁.₆", "formula": "Sr17O69Si26", "method": "Quenched from the melt with the learned potential PET-MAD, which also gave the vibrations, and relaxed with its cell in r²SCAN (our DFT code). The gap with vibrations is from one snapshot, so its difference from the gap at rest is noisy. A gap is at Γ. It passes over one filled level for every 20 anions, and up to as many empty ones that are spread over fewer than ten atoms. The optical permittivity is from r²SCAN in VASP.", "check_against_measurements": {"summary": "Barriers for holes were compared with 18 photoemission values from three groups, mostly of simple oxides on GaN. A change of insulator within one group's values was 0.63 eV off, against 1.03 eV for predicting no change, but among the metal oxides alone it was hardly better than predicting no change. Barriers for electrons failed the same check (1.6 eV off, no better than no change), and oxynitrides, the interface's own dipole and the other properties are unchecked.", "properties": {"barrier for holes": {"bar": "missed, with an error in a change of 0.63 eV, where 0.5 was allowed and predicting no change gives 1.03", "least_change_taken_as_resolved": "0.65 eV"}}, "failed": {"barrier for electrons": "an error in a change of 1.63 eV, against a bar of 0.50 and 1.60 for predicting no change"}}, "known_limit": "Against 12 measured cases on GaN and SiC, ten of this method's conduction edges were within about 0.8 eV, as often high as low. MgO's was about 3 eV too low, and that of an oxide of Al and Ti 1.5 eV too high. So a change in the barrier for electrons between insulators was no better than predicting none.", "caveats": ["By our own rule, a cell is partly crystallised if its cations' strongest Bragg peak is over half a perfect crystal's. Glassy ones have 0.15 to 0.4 of it, and some lie between.", "The hybrid's gaps of these glasses can miss those of real films by about 2 eV either way. Silica's is 9.9 eV against a measured 8.9 (Afanas'ev and Stesmans, 2000), and MgO's barriers on GaN are 2.3 eV for holes and 0.1 for electrons, against a measured 1.2 and 2.8 (Supardan and colleagues, 2019)."], "quench_ps": 13.8, "partly_crystallised": false, "density_g_cm3": 3.237, "optical_permittivity_zz": 2.529, "gap_ev": {"r2scan": 4.492, "hse06": 5.539, "dielectric_dependent_pbe0": 7.667, "dielectric_dependent_pbe0_with_vibrations": 7.497}, "cations": {"Si": {"anions_around": 4.0, "median_bond_angstrom": 1.627}, "Sr": {"anions_around": 6.412, "median_bond_angstrom": 2.583}}, "largest_force_left_ev_angstrom": 0.046, "structure_from_learned_potential": {"lattice_angstrom": [[11.976, 0.0, 0.0], [0.0, 11.976, 0.0], [0.0, 0.0, 11.976]], "sites_fractional": [["Sr", 0.3188, 0.321, 0.2734], ["Si", 0.6126, 0.414, 0.3032], ["O", 0.8368, 0.2435, 0.4646], ["Si", 0.0619, 0.7714, 0.7536], ["O", 0.1703, 0.3482, 0.8158], ["O", 0.7532, 0.7942, 0.5213], ["Sr", 0.0106, 0.4733, 0.7653], ["Sr", 0.6325, 0.2313, 0.1052], ["Sr", 0.2853, 0.4829, 0.9981], ["O", 0.4978, 0.2219, 0.9453], ["Si", 0.805, 0.2559, 0.3319], ["O", 0.7447, 0.3729, 0.3001], ["O", 0.0107, 0.0363, 0.5956], ["O", 0.371, 0.055, 0.0249], ["O", 0.3149, 0.696, 0.461], ["O", 0.8041, 0.9791, 0.632], ["O", 0.5307, 0.3095, 0.289], ["O", 0.9167, 0.0171, 0.1976], ["O", 0.4051, 0.8517, 0.3298], ["Sr", 0.8159, 0.1944, 0.8487], ["O", 0.5567, 0.9404, 0.986], ["O", 0.8081, 0.5264, 0.0297], ["O", 0.166, 0.8516, 0.7769], ["Sr", 0.4639, 0.0528, 0.3798], ["O", 0.1, 0.8212, 0.0668], ["Sr", 0.2598, 0.9625, 0.6378], ["O", 0.1313, 0.362, 0.1899], ["O", 0.666, 0.0555, 0.827], ["O", 0.9233, 0.3088, 0.656], ["Sr", 0.3075, 0.8378, 0.9251], ["O", 0.6759, 0.9857, 0.4496], ["Si", 0.3857, 0.7821, 0.2168], ["Sr", 0.5833, 0.0374, 0.6529], ["Si", 0.5092, 0.597, 0.8968], ["O", 0.3627, 0.3134, 0.7032], ["Sr", 0.1145, 0.6805, 0.4554], ["Si", 0.4785, 0.5618, 0.1616], ["Si", 0.752, 0.4883, 0.9116], ["O", 0.2874, 0.3283, 0.4905], ["Si", 0.3357, 0.2452, 0.5812], ["Si", 0.6792, 0.9802, 0.9371], ["Sr", 0.7786, 0.7256, 0.7878], ["O", 0.4109, 0.9086, 0.5263], ["O", 0.9542, 0.8443, 0.7007], ["O", 0.0784, 0.0637, 0.393], ["O", 0.3685, 0.4919, 0.1827], ["Si", 0.408, 0.792, 0.4588], ["O", 0.1788, 0.9361, 0.2355], ["O", 0.4781, 0.6849, 0.2191], ["Si", 0.0779, 0.7059, 0.9902], ["Si", 0.1669, 0.0608, 0.2837], ["O", 0.7132, 0.3598, 0.918], ["O", 0.9002, 0.932, 0.4381], ["O", 0.9424, 0.1757, 0.0457], ["Si", 0.028, 0.9659, 0.4756], ["Si", 0.6398, 0.4873, 0.5443], ["O", 0.4956, 0.7281, 0.8588], ["Si", 0.4731, 0.9833, 0.0819], ["Si", 0.9393, 0.5092, 0.0624], ["O", 0.0731, 0.6581, 0.6828], ["Si", 0.7814, 0.9276, 0.5057], ["O", 0.4246, 0.9129, 0.7658], ["O", 0.6419, 0.5705, 0.8871], ["O", 0.6675, 0.6141, 0.591], ["O", 0.4304, 0.5092, 0.8348], ["O", 0.0028, 0.7458, 0.8808], ["O", 0.7378, 0.0571, 0.0329], ["O", 0.6014, 0.8056, 0.6739], ["Sr", 0.9301, 0.9517, 0.9951], ["O", 0.2803, 0.1182, 0.3195], ["Si", 0.6338, 0.7391, 0.5551], ["Si", 0.9291, 0.9795, 0.6926], ["O", 0.9967, 0.6325, 0.067], ["O", 0.2596, 0.7389, 0.1951], ["O", 0.7127, 0.2313, 0.663], ["O", 0.7579, 0.8703, 0.9206], ["O", 0.29, 0.1685, 0.8635], ["Si", 0.9628, 0.1383, 0.1726], ["O", 0.4247, 0.1497, 0.5609], ["Si", 0.2531, 0.2574, 0.7683], ["Si", 0.8039, 0.2992, 0.5915], ["O", 0.195, 0.6577, 0.9513], ["Si", 0.023, 0.3872, 0.2616], ["O", 0.7573, 0.4227, 0.5582], ["Si", 0.4743, 0.7924, 0.7361], ["O", 0.4068, 0.8674, 0.1129], ["O", 0.0379, 0.4114, 0.3904], ["O", 0.0073, 0.4359, 0.9726], ["O", 0.0566, 0.7527, 0.2837], ["Sr", 0.5578, 0.3348, 0.7832], ["O", 0.5389, 0.4391, 0.6143], ["O", 0.7383, 0.1596, 0.2736], ["Sr", 0.0596, 0.2506, 0.5102], ["O", 0.5935, 0.4973, 0.1948], ["O", 0.1174, 0.8733, 0.5018], ["O", 0.9348, 0.2525, 0.2645], ["O", 0.8306, 0.5277, 0.8107], ["Sr", 0.7275, 0.972, 0.2357], ["O", 0.1007, 0.134, 0.1881], ["O", 0.5336, 0.0434, 0.1836], ["Si", 0.3745, 0.1845, 0.976], ["O", 0.9408, 0.0412, 0.8082], ["O", 0.4737, 0.5926, 0.0275], ["Si", 0.1407, 0.8097, 0.2028], ["O", 0.5382, 0.7422, 0.4635], ["O", 0.9383, 0.4643, 0.1905], ["O", 0.3996, 0.712, 0.6649], ["Sr", 0.1137, 0.267, 0.0095], ["O", 0.3123, 0.2727, 0.0551], ["O", 0.2195, 0.1876, 0.6512], ["Sr", 0.3642, 0.5304, 0.6189], ["O", 0.6027, 0.4926, 0.4136]]}, "structure_after_r2scan": {"lattice_angstrom": [[12.015, -0.092, -0.16], [-0.092, 11.887, 0.002], [-0.16, 0.002, 11.942]], "sites_fractional": [["Sr", 0.3204, 0.3209, 0.2723], ["Si", 0.6152, 0.4144, 0.3031], ["O", 0.8364, 0.244, 0.4667], ["Si", 0.0604, 0.77, 0.7506], ["O", 0.1685, 0.3452, 0.8141], ["O", 0.7491, 0.798, 0.5201], ["Sr", 0.0086, 0.4746, 0.7665], ["Sr", 0.6356, 0.2299, 0.1021], ["Sr", 0.2906, 0.4802, 0.9878], ["O", 0.4928, 0.2251, 0.9478], ["Si", 0.8067, 0.2577, 0.3329], ["O", 0.747, 0.3754, 0.302], ["O", 0.0116, 0.0368, 0.5978], ["O", 0.3706, 0.0513, 0.0228], ["O", 0.3105, 0.6968, 0.4576], ["O", 0.8048, 0.983, 0.6341], ["O", 0.5337, 0.3077, 0.2876], ["O", 0.9184, 0.016, 0.2021], ["O", 0.4057, 0.8524, 0.329], ["Sr", 0.8194, 0.1972, 0.8484], ["O", 0.5551, 0.939, 0.9852], ["O", 0.811, 0.5291, 0.0292], ["O", 0.1658, 0.8507, 0.7747], ["Sr", 0.4679, 0.0572, 0.3787], ["O", 0.1018, 0.8224, 0.0638], ["Sr", 0.2613, 0.9599, 0.6347], ["O", 0.1312, 0.3622, 0.1943], ["O", 0.6635, 0.0623, 0.8315], ["O", 0.9228, 0.3077, 0.6597], ["Sr", 0.311, 0.8372, 0.9198], ["O", 0.6732, 0.9914, 0.4506], ["Si", 0.3834, 0.7802, 0.2169], ["Sr", 0.5839, 0.0399, 0.6527], ["Si", 0.5125, 0.5979, 0.8957], ["O", 0.3603, 0.3156, 0.7053], ["Sr", 0.1085, 0.6749, 0.4513], ["Si", 0.4803, 0.5613, 0.1595], ["Si", 0.7522, 0.4865, 0.912], ["O", 0.2906, 0.3356, 0.4911], ["Si", 0.3357, 0.248, 0.5807], ["Si", 0.6772, 0.9801, 0.9378], ["Sr", 0.7801, 0.7232, 0.7865], ["O", 0.4127, 0.91, 0.5255], ["O", 0.952, 0.8446, 0.7016], ["O", 0.08, 0.0628, 0.3963], ["O", 0.3713, 0.4874, 0.1741], ["Si", 0.4058, 0.7925, 0.458], ["O", 0.1802, 0.9377, 0.2366], ["O", 0.4738, 0.6819, 0.2221], ["Si", 0.0818, 0.7047, 0.9884], ["Si", 0.1668, 0.0616, 0.2878], ["O", 0.7123, 0.357, 0.9217], ["O", 0.8947, 0.9381, 0.4382], ["O", 0.9382, 0.1774, 0.0504], ["Si", 0.025, 0.9656, 0.4774], ["Si", 0.6412, 0.4871, 0.5457], ["O", 0.5008, 0.7295, 0.8574], ["Si", 0.4737, 0.9807, 0.0811], ["Si", 0.9414, 0.5076, 0.0626], ["O", 0.0686, 0.6568, 0.6786], ["Si", 0.7785, 0.9326, 0.5071], ["O", 0.4281, 0.9148, 0.7643], ["O", 0.6435, 0.5692, 0.8866], ["O", 0.669, 0.6153, 0.5934], ["O", 0.4313, 0.5093, 0.8329], ["O", 0.0043, 0.7399, 0.8774], ["O", 0.7384, 0.0521, 0.0384], ["O", 0.6015, 0.807, 0.6733], ["Sr", 0.9272, 0.9512, 0.9985], ["O", 0.2811, 0.1197, 0.3253], ["Si", 0.6321, 0.7398, 0.5557], ["Si", 0.9308, 0.981, 0.6948], ["O", 0.0049, 0.6294, 0.0668], ["O", 0.2562, 0.7379, 0.1962], ["O", 0.7116, 0.2307, 0.6617], ["O", 0.7547, 0.8715, 0.9157], ["O", 0.2882, 0.1643, 0.8595], ["Si", 0.9621, 0.1393, 0.1773], ["O", 0.4254, 0.1542, 0.5625], ["Si", 0.251, 0.256, 0.7658], ["Si", 0.8034, 0.2993, 0.5928], ["O", 0.1977, 0.6571, 0.95], ["Si", 0.0253, 0.3886, 0.265], ["O", 0.7588, 0.424, 0.5596], ["Si", 0.4762, 0.7938, 0.735], ["O", 0.4074, 0.8631, 0.1113], ["O", 0.0407, 0.4171, 0.394], ["O", 0.0026, 0.4311, 0.9725], ["O", 0.0528, 0.7551, 0.2795], ["Sr", 0.557, 0.3309, 0.7832], ["O", 0.5408, 0.4374, 0.614], ["O", 0.7412, 0.1601, 0.2711], ["Sr", 0.056, 0.2512, 0.5128], ["O", 0.5958, 0.4993, 0.1952], ["O", 0.1099, 0.8693, 0.504], ["O", 0.937, 0.2539, 0.2705], ["O", 0.8278, 0.5228, 0.8092], ["Sr", 0.7308, 0.9698, 0.2377], ["O", 0.0999, 0.1358, 0.1921], ["O", 0.5353, 0.0425, 0.1836], ["Si", 0.3708, 0.1822, 0.9753], ["O", 0.9441, 0.043, 0.8114], ["O", 0.479, 0.5954, 0.0263], ["Si", 0.1399, 0.8108, 0.2019], ["O", 0.5328, 0.7373, 0.4655], ["O", 0.9397, 0.4632, 0.1911], ["O", 0.3975, 0.7131, 0.6646], ["Sr", 0.1102, 0.2656, 0.0113], ["O", 0.3074, 0.2681, 0.0541], ["O", 0.2189, 0.1874, 0.6457], ["Sr", 0.3662, 0.5295, 0.6109], ["O", 0.6042, 0.4927, 0.4137]]}, "run_times": ["r²SCAN and HSE06 on the channel's crystal in our DFT code (4 atoms): 11 s on 16 vCPUs (Intel Xeon).", "melt, quench and vibrations of the glass with PET-MAD, 6 runs (112 atoms): 1,061 to 1,990 s each on 4 vCPUs (AMD EPYC, Intel Xeon).", "r²SCAN relaxation of the glass in our DFT code, 6 runs (112 atoms): 178 to 519 s each on 16 vCPUs (AMD EPYC, Intel Xeon).", "levels of the glass in our DFT code, once with HSE06 and twice with dielectric-dependent PBE0, 6 runs (112 atoms): 252 to 807 s each on 16 vCPUs (AMD EPYC).", "melt and quench of the insulator on the channel with PET-MAD, 10 runs (294 atoms): 1,393 to 2,003 s each on 16 vCPUs (AMD EPYC).", "r²SCAN relaxation of the stack in our DFT code, 10 runs (384 atoms): 543 to 762 s each on 16 vCPUs (AMD EPYC, Intel Xeon)."]}